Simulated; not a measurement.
{"formula": "Tm2Au2Sn", "space_group": "P4_2/mnm", "property": "orbital make-up of the electronic states", "method": {"name": "r²SCAN, with Löwdin's projections of the states", "program": "our DFT code", "known_error": "In our tests on 61 crystals, our DFT code and VASP agreed within 0.05 eV on a centre and 1 point on a share nine times in ten, but another choice of orbitals often changes a share by 10 to 60% of itself, and typically moves a centre by 0.1 eV, or by 0.3 for an early metal's d and 0.7 for a metal's p."}, "notes": ["Our DFT code projects the states on free atoms' orbitals, made orthogonal by Löwdin's method, and our own script averages over energy, so counts and shares are approximate.", "A shell's centre is the mean energy of the middle 80% of its filled states, over all its element's atoms, and its marks are the means around their 10% and 90% points. Its count includes its share of the bonds, so a formally empty shell has one too.", "Energies are from the Fermi level, and states are counted down to −12 eV, or −17 for Tm 5d, Sn 5s and Sn 5p. A shell may have gaps between its marks, so its centre is a mean and needn't be a level. Weight in a distant band can pull a mark far out, and the centre too.", "Densities of states are of both spins, and are converged to about 5%, except beside narrow peaks and in dips. Those at the Fermi level are averaged over about 0.1 eV, so beside a steep edge they take in its tail.", "The rest of the states lies in shells that aren't named, such as most elements' outer s, or in no orbital, as between the atoms. Most metals' empty p shells aren't projected on, so their neighbours' counts and shares take in part of that weight.", "The d shell of Tm is wide enough to take in part of the neighbours' states, so its weight in the filled states and at the Fermi level can be too high.", "These states are calculated without spin–orbit coupling, which would split Au 5d and Sn 5p.", "The remaining notes are on the crystal's structure and ground state.", "Tm is calculated as trivalent, with its 4f electrons held in the core, so their moment and levels are left out. Its PAW file is pslibrary's, regenerated with an added f projector that was set by agreement with VASP.", "The ground state's values with spin–orbit coupling are our DFT code's without it, plus the changes that VASP finds in r²SCAN, since our DFT code can't add it with our PAW files that hold 4f electrons in the core."], "values": {"filled_shells": {"Tm 5d": {"electrons_per_atom": 2.2, "centre_eV": -3.01, "lower_mark_eV": -6.7, "upper_mark_eV": -0.4}, "Au 5d": {"electrons_per_atom": 9.5, "centre_eV": -5.46, "lower_mark_eV": -6.4, "upper_mark_eV": -4.4}, "Sn 5s": {"electrons_per_atom": 1.5, "centre_eV": -7.6, "lower_mark_eV": -9.2, "upper_mark_eV": -3.2}, "Sn 5p": {"electrons_per_atom": 3.0, "centre_eV": -2.9, "lower_mark_eV": -6.2, "upper_mark_eV": -0.8}}, "states_at_the_fermi_level_per_eV_per_atom": 0.27, "mean_states_per_eV_per_atom_in_ranges_from_the_fermi_level": {"−1.5 to 0 eV": 0.46, "−0.3 to 0 eV": 0.29, "0 to 0.3 eV": 0.38, "0 to 1.5 eV": 0.49}, "shares_at_the_fermi_level_percent": {"Tm 5d": 55, "Sn 5p": 17, "Au 5d": 5, "Sn 5s": 2, "the rest": 22}, "states_at_the_fermi_level_per_eV_per_atom_of_its_element": {"Tm 5d": 0.37, "Au 5d": 0.034, "Sn 5s": 0.025, "Sn 5p": 0.23}}, "structure": {"cell": {"a": 7.775, "c": 7.37}, "sites": [["Tm", "4f", 0.1567, 0.1567, 0], ["Tm", "4g", 0.3172, 0.6828, 0], ["Au", "8j", 0.3716, 0.3716, 0.2222], ["Sn", "4d", 0, 0.5, 0.25]], "relaxed_in": "r²SCAN", "starting_structure": "a calculated one from the Materials Project"}, "ground_state": {"method": "r²SCAN", "program": "our DFT code", "energy_above_hull_meV_per_atom": 36, "magnetic_order_without_4f_moments": "none"}, "notes_on_the_results": {"notes": ["Within 1.5 eV of the Fermi level the density of states, per eV and atom and averaged over about 0.1 eV, is highest (0.84) at +1.35 eV. Within 1.5 eV of the Fermi level it is lowest (0.22) at −0.10 eV."]}, "run_times": {"this_property": ["Our DFT code, r²SCAN single point with density of states (20 atoms, 5×5×5 k-mesh, 9×9×9 k-mesh for the density of states): 67 s on 16 vCPUs (AMD EPYC)."]}}